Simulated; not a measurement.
{"formula": "NpHCl5", "space_group": "C2/c", "property": "Mössbauer parameters", "of": {"nucleus": "237Np"}, "method": {"name": "r²SCAN+rVV10", "program": "dft", "known_error": "In our tests its isomer shifts missed 6 measured ones by 6 mm/s on average, of a range of 92."}, "notes": ["The parameters are for atoms at rest. They are calculated with harder PAW data than usual. Velocities are for the γ ray of 59.54 keV. The coupling is eQVzz, for the ground level's tabulated quadrupole moment Q of +3886 mb (Stone, IAEA, INDC(NDS)-0833, 2021).", "The isomer shift is against NpAl₂, from the density at the nucleus by a straight line that is fitted to the measured shifts of 6 sites. So few sites, of which only one is in a metal, make the known error itself unsure. The one of Np(VI) was missed by 16 mm/s when it was left out of the fit. We haven't compared this nucleus's calculated couplings with measured ones.", "Spin–orbit coupling is left out, which can move the gradients at and beside Np. In our tests it moved some heavy elements' by next to nothing, and Bi's in Bi₂Se₃ by over half.", "The gradients are those of the magnetic state, whose order, uneven filling of the orbitals or slight distortion can give a site a gradient or an asymmetry that the structure's symmetry forbids.", "The remaining notes are on the crystal's structure and ground state.", "A partly filled 5f shell has several states in r²SCAN, and a calculation can end in one that is up to 0.1 eV per atom above the lowest, with another gap and another ranking of the magnetic orders.", "The ground state's moments on neptunium are the spins alone, without the orbital moments that spin–orbit coupling brings. The real moments on neptunium, and their order, may be quite different, or they may vanish.", "r²SCAN puts the filled 5f levels of neptunium too high and the empty ones too low, so the real gap may be much wider than r²SCAN's, as it was by 1.5 to 2 eV in our tests of three dioxides.", "r²SCAN+rVV10 can choose the wrong magnetic order, or give one to a crystal that really has none."], "caution": "The crystal's structure or ground state is in some doubt; see the notes after the results.", "values": {"sites": {"Np": {"isomer_shift_mm_per_s": -3, "quadrupole_coupling_mm_per_s": null}}}, "structure": {"cell": {"a": 6.809, "b": 12.428, "c": 9.005, "beta": 107.03}, "sites": [["Np", "4c", 0.25, 0.25, 0], ["H", "4e", 0, 0.147, 0.25], ["Cl", "4e", 0, 0.6501, 0.25], ["Cl", "8f", 0.0559, 0.1427, 0.4303], ["Cl", "8f", 0.2065, 0.4024, 0.1672]], "relaxed_in": "r²SCAN+rVV10", "starting_structure": "a calculated one from the Alexandria database"}, "ground_state": {"method": "r²SCAN+rVV10", "program": "dft", "energy_above_hull_meV_per_atom": 56, "magnetic_order": "ferromagnetic", "kind_of_order_is_decided_in_this_method": false}, "notes_on_the_results": {"notes": ["At Np the calculation gives a quadrupole coupling eQVzz of −48.55 mm/s, from Vzz = −24.8 towards a neighbouring Cl and η = 0.61, with Vzz in 10²¹ V/m².", "No quadrupole coupling is given as a value, since the f shell may be partly filled, and this calculation can't be relied on for which of its orbitals are filled.", "No hyperfine field is given, since at Np it usually comes mostly from the 5f electrons' orbital moment, which needs spin–orbit coupling.", "The remaining notes are on the crystal's structure and ground state.", "The magnetic order is undecided, since the lowest states are too close to rank with confidence."]}, "run_times": {"this_property": ["r²SCAN+rVV10 single point with electric field gradients (14 atoms, 192 k-points, spin-polarised, 800 eV cutoff): 7.2 min on 16 vCPUs (Intel Xeon)."]}}